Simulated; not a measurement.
{"material": "amorphous SiO₂/largely crystalline HfO₂ with an oxide layer of 50% Ac and 50% Sn", "family": "dipole layers between amorphous silica and largely crystalline hafnia", "design": {"dopant": "Ac", "codopant": "Sn", "share": 50}, "added_cations_1e14_per_cm2": {"Ac": 3.63, "Sn": 3.63}, "method": "Learned potentials made this structure. NEP89 quenched the two films, and PET-MAD relaxed them, and then, with every mass set to 25 u, melted the middle of the stack at 5000 K, held it at 3200 K for 4.5 ps, cooled it to 1400 K in 9 ps and then to 100 K, and relaxed it. r²SCAN at 500 eV (PAW, Γ point, dipole correction) then relaxed it for up to 12 steps, towards 0.12 eV/Å. Atoms tagged 0 stayed where the potentials put them, and those tagged 2 moved as one body. The undoped stacks' and crystalline oxides' values were calculated beforehand in the DFT code, with the same PAW files. A threshold shift is the vacuum step of a blank, which is the same stack with a layer of HfO₂, less this stack's.", "check_against_measurements": "This method missed its check: for six elements, differences between mean shifts were 0.32 V off, where 0.25 was allowed and predicting no change gives 0.44. That supports a large change's direction, and not its size. The other quantities are unchecked. No measured shift was compared for Ac. No measured shift was compared for Sn.", "limits": "There is no silicon channel, gate metal or fixed charge, and the layer was put at the interface by hand. The potentials have no explicit long-range electrostatics. PET-MAD's energies favour large dipoles more than r²SCAN's do, so it probably exaggerates differences between layers. The slab's free faces can set its gap. The melt's height is fixed by an assumed volume for each oxide, which the added thickness mostly repeats.", "note": "This is one small glass. Its step scatters from glass to glass by 0.6 to 1.2 V, depending on the layer, so only the mean of many is a prediction. A state's shares are as the DFT code divides it among the atoms, and another division would give other shares.", "zero_of_the_shifts": "The blank only adds HfO₂ to HfO₂, which should shift nothing, yet its vacuum step lies 0.26 ± 0.05 V from that of the stack with no layer, for an unknown cause. So the zero of these shifts is unsure by about that much, and those from the blank were mostly more negative than the measured ones.", "threshold_shift_of_all_cells_V": {"mean": -0.503, "standard_error": 0.077, "cells": 111, "mean_from_the_stack_with_no_layer": -0.244}, "left_out_of_the_mean_because": "the gap was under 0.2 eV", "r2SCAN": {"vacuum_step_hafnia_less_silica_eV": -0.76, "slab_gap_eV": 0.024, "highest_filled_state_shares": {"O": 0.94, "Si": 0.0, "Hf": 0.03, "Sn": 0.0, "Ac": 0.02}, "lowest_empty_state_shares": {"O": 0.94, "Si": 0.0, "Hf": 0.03, "Sn": 0.0, "Ac": 0.02}, "threshold_shift_V": -0.92, "largest_force_left_eV_per_angstrom": 0.067, "dopants": {"Ac": {"effective_coordination_number": 5.3, "oxygen_bond_angstrom": 2.481, "share_of_its_oxygens_on_Si": 0.52, "share_of_its_oxygens_on_Hf": 0.57}, "Sn": {"effective_coordination_number": 4.82, "oxygen_bond_angstrom": 2.079, "share_of_its_oxygens_on_Si": 0.56, "share_of_its_oxygens_on_Hf": 0.44}}, "Si_O_Si_bridges": 39, "oxygens_on_one_Si": 18, "O_O_bonds": 0}, "structure_from_the_learned_potentials": {"cell_angstrom": [10.5, 10.5, 30.0], "elements": "O O Si O O Si O Si Si O O O Si O O O O O O O O O O Si O O O O O Si Si O Si Si O O O O Si O O O O Si Si O Si Si Si O O Si Si O Si O O O Si O O O Si O Si O O Si O O O Si O O Hf O O O Hf O Hf O O O O O O Hf O O Hf O O O O O Hf O Hf O Hf O Hf O Hf Hf O Hf Hf Hf O Hf O O Hf O O Hf O Hf O Hf O O O O O O O O Hf Hf O Hf O O O O Hf O Hf O O O O Sn O O O O O Sn Ac O O Ac Sn O Ac O O Sn O O Ac O", "tags": "1011100100000111101111000110011001011110001000101000001011010010000110101212212112111221121111211222112222122221212121221122122111121112222112121111111111111111111111", "positions_angstrom": [[6.704, 7.078, 11.128], [4.267, 9.809, 8.926], [2.432, 2.82, 10.609], [1.736, 9.136, 16.412], [1.309, 2.734, 11.784], [1.011, 0.326, 6.878], [6.202, 9.382, 7.005], [6.802, 1.018, 13.324], [4.406, 6.244, 7.347], [1.91, 1.123, 5.777], [3.037, 5.492, 7.738], [6.726, 3.792, 5.318], [10.164, 8.204, 6.766], [1.133, 6.666, 10.141], [2.337, 8.013, 18.746], [2.081, 2.372, 15.057], [8.019, 5.412, 12.815], [7.624, 4.59, 7.736], [2.505, 9.549, 10.85], [8.193, 0.644, 14.064], [3.852, 3.45, 11.102], [2.832, 1.389, 9.983], [8.337, 10.475, 7.996], [10.288, 6.881, 9.307], [7.386, 8.302, 9.044], [1.802, 3.817, 9.46], [8.507, 9.213, 11.275], [5.408, 3.419, 7.599], [9.9, 5.67, 8.301], [2.712, 9.098, 12.438], [5.584, 8.809, 13.538], [10.489, 1.35, 7.584], [3.357, 1.663, 6.304], [1.622, 6.42, 11.671], [8.288, 2.269, 6.664], [3.148, 5.941, 11.496], [1.623, 7.849, 12.476], [6.551, 10.249, 17.205], [7.91, 7.966, 10.529], [9.252, 4.658, 5.814], [2.946, 2.609, 7.585], [0.332, 9.541, 6.153], [4.175, 8.529, 12.776], [2.288, 4.052, 7.913], [7.985, 3.82, 6.346], [8.599, 2.178, 9.3], [6.664, 6.229, 12.502], [4.647, 9.438, 7.385], [2.83, 10.365, 9.474], [0.233, 6.815, 6.131], [1.908, 10.267, 8.103], [6.268, 4.406, 8.589], [8.918, 1.454, 7.902], [4.84, 5.424, 5.981], [3.985, 4.709, 12.154], [10.433, 8.205, 8.38], [2.197, 10.182, 13.514], [6.601, 3.821, 10.036], [7.622, 9.087, 7.659], [9.103, 6.812, 10.394], [4.16, 0.255, 6.532], [5.475, 5.844, 8.556], [1.134, 8.619, 17.806], [4.175, 7.852, 7.138], [10.364, 5.351, 6.769], [8.543, 8.26, 6.606], [1.026, 4.237, 6.912], [6.127, 8.817, 16.544], [5.502, 9.207, 15.078], [4.233, 2.712, 5.388], [7.262, 1.976, 12.052], [5.255, 3.833, 6.003], [6.18, 10.11, 12.747], [6.681, 0.761, 24.622], [7.443, 2.395, 20.67], [6.684, 4.26, 24.632], [1.43, 0.759, 24.623], [5.681, 0.991, 21.004], [2.725, 9.501, 24.254], [1.912, 1.471, 17.518], [7.124, 5.526, 20.63], [9.451, 2.509, 22.863], [2.806, 2.264, 19.85], [10.12, 3.012, 16.659], [0.276, 9.707, 18.658], [9.123, 7.761, 24.675], [6.729, 6.007, 22.67], [4.378, 7.553, 19.135], [5.491, 4.23, 20.983], [6.726, 9.511, 22.665], [4.802, 4.301, 19.0], [0.244, 0.729, 21.042], [5.559, 7.788, 20.906], [7.975, 8.526, 19.481], [6.73, 2.517, 22.668], [7.675, 2.414, 16.519], [9.269, 1.981, 15.24], [1.478, 6.005, 22.67], [2.728, 2.505, 24.256], [6.682, 7.762, 24.624], [6.373, 9.685, 20.484], [8.145, 4.107, 21.406], [7.977, 9.507, 24.249], [4.198, 9.503, 22.863], [0.064, 0.759, 23.149], [7.978, 2.507, 24.253], [4.56, 9.726, 19.376], [7.978, 6.008, 24.256], [2.727, 6.002, 24.258], [0.063, 7.758, 23.15], [3.871, 7.755, 24.68], [3.638, 0.961, 18.607], [3.876, 4.253, 24.682], [3.997, 0.582, 16.47], [5.312, 7.755, 23.153], [0.697, 4.039, 18.602], [4.2, 6.005, 22.87], [9.719, 9.637, 20.323], [1.43, 7.754, 24.626], [0.067, 4.258, 23.153], [3.461, 4.209, 17.5], [0.823, 2.523, 20.268], [9.122, 0.755, 24.674], [9.449, 9.509, 22.857], [8.82, 5.701, 19.398], [3.87, 0.75, 24.676], [1.48, 2.515, 22.669], [8.068, 0.362, 20.562], [0.398, 4.182, 21.144], [0.014, 7.39, 17.623], [8.536, 7.157, 18.0], [5.317, 4.257, 23.157], [5.123, 2.204, 18.172], [1.73, 3.515, 16.896], [7.02, 3.657, 19.058], [4.203, 2.507, 22.869], [1.476, 9.506, 22.666], [9.126, 4.256, 24.676], [5.312, 0.755, 23.15], [10.396, 7.914, 21.023], [8.9, 3.809, 18.11], [1.433, 4.258, 24.631], [1.169, 4.82, 15.344], [9.45, 6.008, 22.866], [7.479, 7.925, 16.49], [2.093, 0.444, 15.651], [5.5, 5.134, 12.395], [5.832, 1.726, 14.403], [8.563, 5.433, 16.87], [5.943, 6.0, 18.88], [9.67, 8.087, 14.169], [5.89, 1.444, 16.406], [9.059, 3.822, 11.344], [5.001, 7.989, 17.331], [0.653, 5.356, 12.444], [9.585, 6.016, 14.79], [1.434, 3.683, 13.679], [6.405, 7.405, 13.59], [10.053, 9.815, 13.009], [9.848, 3.204, 13.698], [3.52, 5.788, 19.697], [6.526, 1.668, 10.1], [9.299, 2.444, 19.562], [3.306, 4.291, 13.521], [1.13, 6.087, 20.021], [0.089, 0.542, 15.156]]}, "structure_after_r2SCAN": {"cell_angstrom": [10.5, 10.5, 30.0], "elements": "O O Si O O Si O Si Si O O O Si O O O O O O O O O O Si O O O O O Si Si O Si Si O O O O Si O O O O Si Si O Si Si Si O O Si Si O Si O O O Si O O O Si O Si O O Si O O O Si O O Hf O O O Hf O Hf O O O O O O Hf O O Hf O O O O O Hf O Hf O Hf O Hf O Hf Hf O Hf Hf Hf O Hf O O Hf O O Hf O Hf O Hf O O O O O O O O Hf Hf O Hf O O O O Hf O Hf O O O O Sn O O O O O Sn Ac O O Ac Sn O Ac O O Sn O O Ac O", "tags": "1011100100000111101111000110011001011110001000101000001011010010000110101212212112111221121111211222112222122221212121221122122111121112222112121111111111111111111111", "positions_angstrom": [[6.64, 6.979, 11.05], [4.267, 9.809, 8.926], [2.42, 2.818, 10.604], [1.524, 9.129, 16.324], [1.265, 2.713, 11.745], [1.011, 0.326, 6.878], [6.202, 9.382, 7.005], [6.629, 1.064, 13.267], [4.406, 6.244, 7.347], [1.91, 1.123, 5.777], [3.037, 5.492, 7.738], [6.726, 3.792, 5.318], [10.164, 8.204, 6.766], [1.133, 6.648, 10.126], [2.06, 8.102, 18.676], [1.899, 2.351, 15.002], [7.942, 5.468, 12.822], [7.624, 4.59, 7.736], [2.422, 9.56, 10.822], [7.998, 0.653, 14.028], [3.818, 3.47, 11.128], [2.847, 1.396, 9.978], [8.337, 10.475, 7.996], [10.288, 6.881, 9.307], [7.386, 8.302, 9.044], [1.807, 3.817, 9.453], [8.318, 9.182, 11.338], [5.408, 3.419, 7.599], [9.9, 5.67, 8.301], [2.592, 9.108, 12.408], [5.446, 8.868, 13.462], [10.489, 1.35, 7.584], [3.357, 1.663, 6.304], [1.563, 6.424, 11.676], [8.288, 2.269, 6.664], [3.094, 5.957, 11.564], [1.493, 7.871, 12.444], [6.312, 10.304, 17.189], [7.84, 7.924, 10.528], [9.252, 4.658, 5.814], [2.946, 2.609, 7.585], [0.332, 9.541, 6.153], [4.04, 8.519, 12.746], [2.288, 4.052, 7.913], [7.985, 3.82, 6.346], [8.599, 2.178, 9.3], [6.573, 6.254, 12.491], [4.647, 9.438, 7.385], [2.827, 10.372, 9.467], [0.233, 6.815, 6.131], [1.908, 10.267, 8.103], [6.268, 4.406, 8.589], [8.918, 1.454, 7.902], [4.84, 5.424, 5.981], [3.917, 4.707, 12.205], [10.433, 8.205, 8.38], [2.077, 10.198, 13.484], [6.585, 3.814, 10.032], [7.622, 9.087, 7.659], [9.101, 6.841, 10.399], [4.16, 0.255, 6.532], [5.475, 5.844, 8.556], [0.858, 8.654, 17.699], [4.175, 7.852, 7.138], [10.364, 5.351, 6.769], [8.543, 8.26, 6.606], [1.026, 4.237, 6.912], [5.906, 8.886, 16.478], [5.353, 9.297, 14.999], [4.233, 2.712, 5.388], [7.131, 2.01, 12.014], [5.255, 3.833, 6.003], [5.966, 10.192, 12.662], [6.395, 0.853, 24.503], [7.136, 2.43, 20.538], [6.398, 4.352, 24.513], [1.144, 0.851, 24.504], [5.408, 1.07, 20.873], [2.439, 9.593, 24.134], [1.7, 1.45, 17.434], [6.798, 5.715, 20.504], [9.165, 2.601, 22.744], [2.526, 2.268, 19.779], [9.889, 3.154, 16.511], [-0.059, 9.75, 18.492], [8.836, 7.853, 24.556], [6.443, 6.099, 22.551], [4.096, 7.624, 19.0], [5.212, 4.367, 20.866], [6.44, 9.603, 22.546], [4.576, 4.353, 18.853], [-0.045, 0.79, 20.924], [5.304, 7.804, 20.791], [7.688, 8.51, 19.453], [6.444, 2.609, 22.549], [7.484, 2.428, 16.495], [9.089, 1.982, 15.165], [1.192, 6.097, 22.551], [2.442, 2.597, 24.137], [6.396, 7.854, 24.504], [6.106, 9.728, 20.379], [7.773, 4.197, 21.321], [7.691, 9.599, 24.13], [3.912, 9.595, 22.744], [-0.222, 0.851, 23.03], [7.692, 2.599, 24.134], [4.3, 9.752, 19.298], [7.692, 6.1, 24.136], [2.44, 6.094, 24.139], [-0.223, 7.85, 23.03], [3.585, 7.847, 24.561], [3.394, 0.992, 18.554], [3.59, 4.345, 24.563], [3.793, 0.606, 16.404], [5.026, 7.847, 23.033], [0.479, 4.006, 18.529], [3.914, 6.097, 22.75], [9.441, 9.705, 20.19], [1.143, 7.846, 24.506], [-0.219, 4.35, 23.034], [3.256, 4.202, 17.357], [0.544, 2.598, 20.187], [8.836, 0.847, 24.555], [9.163, 9.601, 22.738], [8.518, 5.718, 19.344], [3.584, 0.842, 24.557], [1.194, 2.607, 22.55], [7.775, 0.418, 20.398], [0.056, 4.252, 21.04], [-0.237, 7.396, 17.533], [8.278, 7.198, 17.928], [5.031, 4.349, 23.038], [4.862, 2.254, 18.081], [1.503, 3.493, 16.818], [6.716, 3.681, 18.941], [3.916, 2.599, 22.75], [1.19, 9.598, 22.547], [8.84, 4.348, 24.557], [5.026, 0.847, 23.031], [10.13, 8.009, 20.914], [8.602, 3.81, 17.974], [1.147, 4.35, 24.512], [1.062, 4.813, 15.284], [9.164, 6.1, 22.747], [7.256, 8.0, 16.449], [1.916, 0.412, 15.544], [5.418, 5.148, 12.489], [5.664, 1.791, 14.345], [8.283, 5.471, 16.835], [5.7, 6.08, 18.749], [9.556, 8.104, 14.227], [5.682, 1.486, 16.333], [8.982, 3.883, 11.3], [4.74, 8.059, 17.215], [0.578, 5.357, 12.422], [9.464, 5.996, 14.785], [1.324, 3.667, 13.603], [6.317, 7.499, 13.502], [9.922, 9.814, 12.97], [9.739, 3.168, 13.627], [3.264, 5.813, 19.51], [6.505, 1.659, 10.056], [8.992, 2.537, 19.513], [3.203, 4.254, 13.546], [0.836, 6.142, 19.897], [-0.095, 0.561, 15.132]]}, "run_times": ["melt and quench of 2 cells with the learned potential PET-MAD, 64 runs (166 atoms): 2,729 to 7,114 s each on 4 vCPUs (AMD EPYC, Intel Xeon).", "r²SCAN relaxation, 127 runs (166 atoms): 375 to 3,554 s each on 16 vCPUs (AMD EPYC, Intel Xeon).", "HSE06 single point, 3 runs (166 atoms): 745 to 1,917 s each on 16 vCPUs (AMD EPYC, Intel Xeon)."]}